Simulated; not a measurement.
{"formula": "Pt4ZnAl3", "space_group": "I4/mmm", "property": "electric field gradients and quadrupole couplings", "method": {"name": "r²SCAN", "program": "dft", "known_error": "These runs use's own PAW data, which differ from the ground state's."}, "notes": ["The gradients are for atoms at rest. Vzz is the tensor's principal value of largest size. A coupling is the size of eQVzz/h, for the isotope's tabulated quadrupole moment Q (Stone, IAEA, INDC(NDS)-0833, 2021). A site's number counts its element's sites in the structure's order.", "Spin–orbit coupling is left out, which can move the gradients at and beside Pt. In our tests it moved some heavy elements' by next to nothing, and Bi's in Bi₂Se₃ by over half.", "We haven't compared a gradient at Pt with measurement, so the known error doesn't cover it."], "caution": "Some of these results are doubtful; see the notes after them.", "values": {"sites": {"Pt": {"Vzz_1e21_V_per_m2": 9.34, "asymmetry": 0.08, "Vzz_axis": "along c"}, "Zn": {"Vzz_1e21_V_per_m2": -2.09, "asymmetry": 0.0, "isotope": "67Zn", "quadrupole_coupling_size_MHz": 6.17, "highest_NQR_line_MHz": 1.85}, "Al1": {"Vzz_1e21_V_per_m2": -0.79, "asymmetry": 0.0, "isotope": "27Al", "quadrupole_coupling_size_MHz": 2.81, "highest_NQR_line_MHz": 0.842}, "Al2": {"Vzz_1e21_V_per_m2": -0.68, "asymmetry": 0.0, "isotope": "27Al", "quadrupole_coupling_size_MHz": 2.41, "highest_NQR_line_MHz": 0.724}}}, "structure": {"cell": {"a": 4.004, "c": 14.262}, "sites": [["Pt", "8g", 0, 0.5, 0.1282], ["Zn", "2a", 0, 0, 0], ["Al", "2b", 0, 0, 0.5], ["Al", "4e", 0, 0, 0.2484]], "relaxed_in": "r²SCAN", "starting_structure": "a calculated one from the Alexandria database"}, "ground_state": {"method": "r²SCAN", "program": "dft", "energy_above_hull_meV_per_atom": 80, "magnetic_order": "none"}, "notes_on_the_results": {"notes": ["By Löwdin's projections in the DFT code, Pt's d orbitals hold 9.08 electrons, and dxy + dx²−y² − (dxz + dyz)/2 − dz² is −0.06, with z along the axis of Vzz. These counts move charge from anions to cations, so they compare only between sites with like neighbours, and to about 0.03 electron. A positive imbalance makes Vzz more positive, but uneven p orbitals, which aren't counted, often outweigh it.", "The gradient at Pt is what is left of large parts that cancel.", "At Zn, Al1 and Al2, a coarser mesh of k-points may change the gradient by up to a quarter, or by 0.04 × 10²¹ V/m² where it is small."]}, "run_times": {"this_property": ["r²SCAN single point with electric field gradients (8 atoms, 3,200 k-points): 49 s on 4 vCPUs (Intel Xeon).", "r²SCAN single point with electric field gradients on a coarser k-mesh as a check (8 atoms, 1,728 k-points): 50 s on 4 vCPUs (Intel Xeon).", "r²SCAN single point (8 atoms, 800 k-points): 15 s on 4 vCPUs (AMD EPYC).", "Together these used 7.6 vCPU-minutes."]}}